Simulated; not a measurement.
{"fragment": "TaH2Cp2", "formula": "TaC10H12", "abbreviations": {"Cp": "cyclopentadienyl, C5H5"}, "face": "ε-TaN(10-11)", "about": "Part of a network of reactions for the thermal atomic layer deposition of TaN on itself. The slab was cut from the crystal at rev-vdW-DF2's lattice (a = 5.210, c = 2.913 Å), and is 9.2 Å thick, with its lowest 58% of atoms held and N outermost. In rev-vdW-DF2 it had the lowest surface energy of 12 endings with the film's own formula, of 4 low-index faces that aren't polar, each in its smallest cell. In rev-vdW-DF2's tests of this slab with Cl, CO and an adatom, a finer k-mesh than the energies' moved an energy of adsorption by up to 0.02 eV (0.7%), a wider cell (where the site was the same) by 0.006 eV (0.3%), and more held layers by 0.03 eV (1.1%), where the percentages are of those energies' mean size. Vibrations are taken on a rigid slab, so by the reduced mass the stretch of a bond to one of its N, other than H's, can be a quarter or more too low. The film is taken to be this form of the crystal, though it may grow in another, or be amorphous.", "method": "Plane-wave PAW DFT. rev-vdW-DF2 made the structures and vibrations, from starts that learned potentials proposed, and r²SCAN+rVV10, optB88-vdW and RPBE are single points on those structures. optB88-vdW is close kin to rev-vdW-DF2, so their agreement shows little, and RPBE has no dispersion, so it binds large fragments too weakly. A star marks what is adsorbed. Each fragment is alone in its cell on a clean face, where a film that grows is crowded and rough. Energies are electronic, with no zero-point energy unless they say so. The slab is Ta84N84, with its lowest 98 atoms held, in a cell of 1.96 nm² by 27.5 Å, with a dipole correction. Its k-mesh is 2×2 shifted for structures and 2×2 shifted for energies, which are extrapolated from a Gaussian smearing of 0.2 eV. Each energy had a search for lower electronic states. rev-vdW-DF2's also tested for a magnet, and the other methods have spin only where it found one. Free molecules and solids were relaxed in rev-vdW-DF2 too, in cells and meshes of their own, and each method has one cutoff for them and the slab. Atoms count as bonded within 1.22 times the sum of their covalent radii plus 0.1 Å, and hollows of different stacking aren't told apart. Wavenumbers are with the slab held still, so by the reduced mass the stretch of a bond to one of its atoms is too low, by up to about half where that atom is much the lighter.", "search": "The learned potential PET-MAD relaxed 112 starts, which were made by docking it at random sites. It then tried 96 changes to the lowest. Another learned potential relaxed 144 more starts. DFT relaxed 5 of the proposed structures. Its state came from none of those searches' starts, but from a second search or a saddle's descent.", "known_errors": ["Against 9 binding energies of H, O and small molecules on Ru, Rh and Ir, derived from measurements, the mean absolute error was 0.33 eV (29% of the mean size) in rev-vdW-DF2, 0.49 (43%) in r²SCAN+rVV10, 0.33 (29%) in optB88-vdW and 0.29 (25%) in RPBE. In rev-vdW-DF2, all of them were too strong. RPBE's error is mostly that of NH₃ and two alkanes, which it binds too weakly or not at all. In rev-vdW-DF2, 7 differences between them of over 0.2 eV (0.61 on average) were 25% off, and 100% had the right sign. So rev-vdW-DF2 missed our pass mark (0.2 eV and 25%, with differences under 50% off and 85% right in sign). Trends between faces are barely tested. No measured case had a halogen, a precursor or a large ligand, or was on Mo or a compound.", "In all 26 whole reactions that were checked against tabulated enthalpies (of metal halides, carbonyls and RuO₄), all four methods put the way from the gaseous precursor to the film too far uphill, by a mean 1.6 to 1.9 eV a molecule (47% to 57% of the mean size). Their spread doesn't show this error, and how it's shared among the steps is unknown.", "A random 75 early fragments were searched again, about three times as hard and from another seed. In rev-vdW-DF2 that found a state over 0.1 eV lower (3% of a mean formation energy) in 6 of them, by at most 0.8 eV. The larger ones among them had had about 50 to 65 starts on PET-MAD, where later ones have 112."], "first_starts_that_became_something_else_on_PET-MAD": {"TaHCp2* + H*": 21, "TaH2(cyclo[CCHCHCHCH])(Cp)* + H*": 2, "TaH2(Cp)* + (Cp)*": 1, "TaH(cyclo[CCHCHCHCH])(Cp)* + 2 H*": 1, "others": 1}, "formation_energy_eV": {"reaction": "Ta(solid) + 10 CH4(g) → TaH2Cp2* + 14 H2(g)", "rev-vdW-DF2": 7.06, "r²SCAN+rVV10": 7.91, "optB88-vdW": 7.0, "RPBE": 10.87, "range": "3.87 eV, 47% of their mean size (0.91 eV without RPBE)", "signs": "agree"}, "in_rev-vdW-DF2": {"bonded": "Ta to 2 N and 4 Ta; C to 2 Ta; C to 3 Ta; H to 1 Ta (×3); C to 1 Ta (×2)", "bonds_to_the_slab_Å": {"Ta1–N(s)": [2.15, 2.17], "Ta1–Ta(s)": [2.92, 3.04, 3.18, 3.41], "C2–Ta(s)": [2.44, 2.44], "C4–Ta(s)": [2.53, 2.55, 2.77], "H5–Ta(s)": [2.22], "C6–Ta(s)": [2.38], "C10–Ta(s)": [2.23], "H22–Ta(s)": [2.17], "H23–Ta(s)": [1.86]}, "own_bonds_Å": {"Ta1–C2": 2.72, "Ta1–H3": 2.02, "C2–C4": 1.53, "C4–C6": 1.47, "C6–C8": 1.39, "C2–C10": 1.55, "C8–C10": 1.43, "Ta1–C12": 2.42, "Ta1–C14": 2.48, "C12–C14": 1.42, "Ta1–C16": 2.49, "C14–C16": 1.41, "Ta1–C18": 2.43, "C16–C18": 1.43, "Ta1–C20": 2.42, "C12–C20": 1.43, "C18–C20": 1.42, "Ta1–H22": 1.91, "Ta1–H23": 1.82}, "bader_charge_e": -0.72, "bader_charges_e": {"Ta1": 1.73, "C2": -0.45, "C4": -0.36, "C6": -0.21, "C8": -0.01, "C10": -0.3, "C12": -0.16, "C14": -0.12, "C16": -0.14, "C18": -0.15, "C20": -0.13}, "work_function_eV": {"clean": 4.27, "with_it": 3.64}, "d_band_centre_of_the_bonded_atoms_when_clean_eV": 0.9, "largest_move_of_a_slab_atom_Å": 0.17, "wavenumbers_cm-1": "56 66 84 119 126 143 156 189 201 261 276 299 301 308 366 509 516 557 592 594 627 710 727 752 790 799 804 811 826 829 833 847 876 893 896 913 920 1001 1003 1011 1036 1055 1063 1064 1079 1115 1136 1215 1254 1307 1336 1349 1363 1366 1389 1421 1430 1434 1767 2637 2671 3033 3084 3115 3121 3132 3147 3155 3163", "poses_and_their_eV_above_it_on_the_structures_mesh": [["Ta to 2 N and 4 Ta; C to 2 Ta; C to 3 Ta; H to 1 Ta (×3); C to 1 Ta (×2)", 0.0], ["Ta to 1 N and 2 Ta; C to 2 Ta; H to 1 Ta (×2); C to 1 Ta; H to 2 Ta", 0.66], ["Ta to 2 N and 3 Ta; C to 1 Ta; C to 2 Ta; H to 1 Ta (×2); H to 2 Ta", 0.82], ["Ta to 2 N and 3 Ta; C to 1 Ta; C to 2 Ta; H to 1 Ta (×2); H to 2 Ta", 0.83]], "structure_Å": "Ta1 0.00 0.00 1.17; C2 -2.48 -1.08 0.97; H3 -1.87 -0.53 1.72; C4 -2.30 -2.60 0.93; H5 -1.36 -3.00 1.41; C6 -3.52 -3.17 1.53; H7 -3.63 -4.23 1.78; C8 -4.39 -2.16 1.90; H9 -5.37 -2.33 2.35; C10 -3.89 -0.87 1.58; H11 -4.06 -0.01 2.25; C12 1.77 -0.37 2.78; H13 2.81 -0.31 2.48; C14 0.96 -1.54 2.85; H15 1.27 -2.54 2.54; C16 -0.31 -1.18 3.34; H17 -1.15 -1.85 3.49; C18 -0.32 0.23 3.57; H19 -1.15 0.82 3.95; C20 0.97 0.73 3.26; H21 1.31 1.76 3.36; H22 -1.23 1.45 1.21; H23 0.99 1.53 1.21; Ta(s) -1.49 -1.11 -1.25; Ta(s) 1.83 -1.58 -0.90; Ta(s) -1.84 2.13 -0.76; N(s) -0.38 0.70 -0.85; Ta(s) 1.58 1.77 -0.54; N(s) 0.07 -1.82 0.03; Ta(s) -4.17 -0.10 -0.49; Ta(s) -3.93 -3.56 -0.79; Ta(s) -0.59 -3.77 -0.53"}, "notes_on_the_results": {"doubts": ["It has a ring that lies on the slab, and holds its Ta by only one carbon, so it's well on the way to splitting."]}, "run_times": ["a search for a fragment's poses with the learned potential PET-MAD (191 atoms): 2,205 s on 16 vCPUs (Intel Xeon).", "relaxations with a learned potential, and not DFT (191 atoms): 39 s on one shared H100.", "rev-vdW-DF2 relaxation of a slab, 6 runs (168 to 191 atoms): 202 to 7,098 s each on 16 vCPUs (AMD EPYC, Intel Xeon).", "a run of the DFT code that needed more memory, 2 runs (168 to 191 atoms): 312 to 413 s each on 16 vCPUs (AMD EPYC).", "rev-vdW-DF2 single point on a slab, with a search for lower electronic states, 2 runs (168 to 191 atoms): 649 to 890 s each on 32 vCPUs (AMD EPYC).", "r²SCAN+rVV10 single point on a slab, with a search for lower electronic states, 2 runs (168 to 191 atoms): 1,000 to 1,406 s each on 16 vCPUs (Intel Xeon).", "optB88-vdW single point on a slab, with a search for lower electronic states, 2 runs (168 to 191 atoms): 341 to 496 s each on 16 vCPUs (Intel Xeon).", "RPBE single point on a slab, with a search for lower electronic states, 2 runs (168 to 191 atoms): 408 to 431 s each on 16 vCPUs (Intel Xeon).", "rev-vdW-DF2 single point on a slab, with a search for lower electronic states (168 atoms): 192 s on 16 vCPUs (AMD EPYC).", "rev-vdW-DF2 force constants of an adsorbate by finite differences in the DFT code, 4 runs (191 atoms): 3,344 to 12,532 s each on 16 vCPUs (AMD EPYC, Intel Xeon)."]}